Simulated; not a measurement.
{"material": "amorphous Co₇₉Zr₁₃Si₈", "nominal_atomic_percent": {"Co": 79.0, "Si": 8.0, "Zr": 13.0}, "how_its_cells_were_made": "The learned potential PET-OMat-S 1.0 cooled 4 melts of about 100 atoms (starting temperature 1900 to 2000 K) at 21 to 22 K/ps, with its pressure corrected to DFT's, to 45% of their starting temperature, and then to 300 K in a few ps. VASP, in r²SCAN at one k-point, with collinear spin from a ferromagnetic start, then relaxed each glass's atoms and volume at 0 K. So fast a quench leaves more disorder than a real glass has, and the composition may really crystallise or unmix.", "cell": "Number 3 of 4. One cell's values scatter about the glass's.", "atoms_in_the_cell": {"Co": 78, "Si": 8, "Zr": 13}, "structure": {"method": "A learned potential's quench, relaxed in r²SCAN by VASP.", "cubic_cell_side_angstrom": 10.688, "positions_angstrom": {"Co": [[8.82, 7.9, 10.51], [0.58, 1.8, 6.44], [9.37, 4.44, 2.2], [0.56, 8.32, 0.08], [3.73, 10.56, 8.32], [9.09, 0.77, 5.58], [5.75, 9.29, 8.16], [5.17, 5.69, 10.68], [5.17, 0.03, 6.37], [7.88, 10.0, 9.37], [0.05, 7.48, 4.54], [1.55, 10.23, 9.78], [4.98, 6.57, 8.48], [4.93, 9.96, 1.69], [4.25, 6.99, 5.92], [10.25, 8.7, 6.74], [1.32, 7.81, 8.49], [5.38, 5.04, 4.77], [4.31, 2.1, 8.04], [4.1, 1.6, 2.75], [4.13, 7.67, 1.65], [3.48, 9.45, 5.7], [7.08, 3.95, 6.22], [7.73, 1.46, 10.32], [1.94, 1.62, 8.59], [5.58, 2.57, 9.88], [9.52, 0.38, 3.25], [0.62, 4.17, 5.92], [9.37, 5.3, 10.41], [7.72, 6.37, 1.41], [6.5, 6.22, 6.75], [1.49, 9.97, 7.48], [2.56, 3.3, 6.97], [7.4, 10.27, 1.22], [8.81, 8.66, 2.06], [9.23, 5.06, 5.09], [7.71, 7.87, 8.13], [1.5, 0.58, 2.28], [8.6, 5.33, 7.52], [6.74, 6.84, 4.44], [8.13, 9.79, 6.82], [6.61, 8.17, 2.54], [1.15, 6.1, 10.15], [3.22, 7.03, 10.08], [10.04, 9.24, 8.94], [9.9, 6.87, 8.68], [4.6, 3.47, 1.18], [3.53, 8.25, 7.85], [2.36, 9.34, 1.39], [3.79, 9.24, 10.22], [5.57, 5.76, 2.37], [0.28, 8.91, 2.57], [1.72, 7.07, 1.75], [5.73, 0.13, 10.01], [5.96, 3.05, 3.07], [1.87, 7.76, 6.11], [8.76, 9.09, 4.46], [8.29, 3.4, 8.79], [0.97, 2.05, 10.61], [9.9, 2.76, 4.29], [0.66, 4.35, 0.79], [3.75, 4.01, 3.33], [6.29, 8.59, 5.95], [8.85, 6.69, 3.45], [6.13, 4.31, 8.53], [4.8, 8.35, 3.93], [8.6, 7.23, 5.97], [4.54, 4.66, 7.0], [0.16, 6.28, 6.59], [7.38, 6.0, 9.46], [2.82, 5.0, 5.37], [3.17, 5.35, 1.34], [2.3, 3.07, 1.68], [10.18, 6.66, 1.46], [2.46, 5.86, 7.64], [8.29, 2.1, 2.19], [2.35, 8.15, 3.78], [7.5, 4.6, 3.56]], "Si": [[2.78, 0.93, 6.45], [9.52, 2.83, 0.05], [3.39, 10.31, 3.5], [7.63, 2.38, 4.6], [6.05, 1.44, 1.38], [3.59, 6.27, 3.55], [0.03, 2.41, 2.2], [9.23, 3.0, 6.56]], "Zr": [[0.91, 5.17, 3.43], [3.22, 4.18, 9.65], [0.78, 10.18, 4.88], [7.14, 4.0, 0.69], [0.3, 4.06, 8.56], [1.96, 2.32, 4.25], [9.96, 1.0, 8.42], [10.01, 0.03, 0.66], [6.51, 10.64, 3.9], [6.18, 8.15, 10.6], [6.94, 1.48, 7.62], [4.88, 2.48, 5.38], [3.43, 1.12, 0.26]]}}, "density": {"method": "The volume that VASP's r²SCAN gave after the learned potential's quench.", "known_error": "Against 31 measured amorphous metals it was 3% high on average, and its root-mean-square error in a change was 9%.", "g_per_cm3": 8.17}}